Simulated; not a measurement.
{"formula": "Y3IrAl3Sn2", "space_group": "P-62m", "property": "Mössbauer parameters", "of": {"nucleus": "119Sn"}, "method": {"name": "r²SCAN", "program": "dft", "known_error": "In our tests its isomer shifts missed 27 measured ones by 0.12 mm/s on average, and its splittings were typically a quarter off, and too large for tin(II)."}, "notes": ["The parameters are for atoms at rest. Velocities are for the γ ray of 23.87 keV. The splitting has the sign of eQVzz, for the excited level's tabulated quadrupole moment Q of −132 mb (Stone, IAEA, INDC(NDS)-0833, 2021).", "The isomer shift is against CaSnO₃ or SnO₂, from the density at the nucleus by a straight line that is fitted to the measured shifts of 27 sites. How well it ranks similar crystals hasn't been tested.", "Spin–orbit coupling is left out, which can move the gradients at and beside Ir and Sn. In our tests it moved some heavy elements' by next to nothing, and Bi's in Bi₂Se₃ by over half."], "structure": {"cell": {"a": 7.243, "c": 4.321}, "sites": [["Y", "3f", 0.3962, 0, 0], ["Ir", "1a", 0, 0, 0], ["Al", "3g", 0.7823, 0, 0.5], ["Sn", "2d", "1/3", "2/3", 0.5]], "relaxed_in": "r²SCAN", "starting_structure": "a calculated one from the Open Quantum Materials Database"}, "values": {"sites": {"Sn": {"isomer_shift_mm_per_s": 1.76, "quadrupole_splitting_mm_per_s": 1.24, "Vzz_1e21_V_per_m2": -14.9, "asymmetry": 0, "Vzz_axis": "along c"}}}, "ground_state": {"method": "r²SCAN", "program": "dft", "energy_above_hull_meV_per_atom": 50, "magnetic_order": "none"}, "notes_on_the_results": {"notes": ["By Löwdin's projections, Sn's valence shell holds 1.25 s and 3.13 p electrons, of which the p orbital along the axis of Vzz holds 1.17 electrons, and the two across it 0.98 each on average. These counts move charge from anions to cations, so they compare only between sites with like neighbours, and to about 0.03 electron. In our tests an imbalance of under 0.2 electron followed the gradient poorly. In a few test crystals an s electron was worth about +3.6 mm/s of shift, and a p electron −0.4."]}, "run_times": {"this_property": ["r²SCAN single point with electric field gradients (9 atoms, 2,736 k-points): 17 s on 16 vCPUs (AMD EPYC).", "r²SCAN single point with electric field gradients (9 atoms, 1,215 k-points): 21 s on 4 vCPUs (AMD EPYC).", "r²SCAN single point (9 atoms, 588 k-points): 20 s on 4 vCPUs (AMD EPYC).", "Together these used 7.3 vCPU-minutes."]}}